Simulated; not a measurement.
{"fragment": "HCl", "formula": "HCl", "covered_by": "PF3*, 3 in the cell, or 2.9 a nm²", "face": "δ-Ni₂Si(100)", "about": "Part of a network of reactions for the thermal atomic layer deposition of Ni2Si on itself. The slab was cut from the crystal at rev-vdW-DF2's lattice (a = 5.016, b = 3.715, c = 7.040 Å), and is 6.9 Å thick, with its lowest 44% of atoms held and Ni outermost. In rev-vdW-DF2 it had the lowest surface energy, by only 1 to 3%, of 57 endings of 9 low-index faces that aren't polar, each in its smallest cell, at chemical potentials midway between those of the film's equilibria with its two neighbouring solids. In rev-vdW-DF2's tests of this slab with Cl, CO and an adatom, a finer k-mesh than the energies' moved an energy of adsorption by up to 0.007 eV (0.5%), a wider cell (where the site was the same) by 0.009 eV (0.7%), and more held layers by 0.07 eV (5.0%), where the percentages are of those energies' mean size. The film is taken to be this form of the crystal, though it may grow in another, or be amorphous.", "method": "Plane-wave PAW DFT in our DFT code. rev-vdW-DF2 made the structures and vibrations, from starts that learned potentials proposed, and r²SCAN+rVV10, optB88-vdW and RPBE are single points on those structures. optB88-vdW is close kin to rev-vdW-DF2, so their agreement shows little. RPBE has no dispersion, so it binds large fragments too weakly, to the slab and to each other. A star marks what is adsorbed. Energies are electronic, with no zero-point energy unless they say so. PET-MAD ran with D3 dispersion. The slab is Ni48Si24, with its lowest 32 atoms held, in a cell of 1.05 nm² by 22.5 Å, with a dipole correction. Its k-mesh is 2×2 shifted for structures and 3×3 for energies, which are extrapolated from a Gaussian smearing of 0.2 eV. Each energy had a search for lower electronic states. rev-vdW-DF2's also tested for a magnet, and the other methods have spin only where it found one. In a bond or a structure the slab's atoms are marked (s) and the layer's (l), and z is from the slab's highest atom under the layer alone. Atoms count as bonded within 1.22 times the sum of their covalent radii plus 0.1 Å, and hollows of different stacking aren't told apart. Wavenumbers are with the slab held still, so by the reduced mass the stretch of a bond to one of its atoms is too low, by up to about half where that atom is much the lighter. The layer is held still too, so the stretch of a heavy atom's bond to one of its light atoms can be several times too low. The layer's copies are spectators, and whatever the equation names is added to them. Every structure has that same count, which stay whole on the slab but are arranged anew, and its energy is taken against the layer alone, as its own search arranged it, which needn't be the lowest way. What is added can squeeze the spectators into the rest of a small cell, which can cost more than on a wide face at this coverage. Only a metal atom that is added, bare or in a complex, may bond to spectators, and not if one of its ligands is their like. Any other bond to one counts as another species, and so as another step. Whether such a layer would form, or last at a process's temperature, isn't tested here.", "the_layer_alone_in_rev-vdW-DF2": {"copies_by_their_bonds": {"P to 1 Ni": 3}}, "known_errors": ["Against 9 binding energies of H, O and small molecules on Ru, Rh and Ir, derived from measurements, the mean absolute error was 0.33 eV (29% of the mean size) in rev-vdW-DF2, 0.49 (43%) in r²SCAN+rVV10, 0.33 (29%) in optB88-vdW and 0.29 (25%) in RPBE. In rev-vdW-DF2, all of them were too strong. RPBE's error is mostly that of NH₃ and two alkanes, which it binds too weakly or not at all. In rev-vdW-DF2, 7 differences between them of over 0.2 eV (0.61 on average) were 25% off, and 100% had the right sign. So rev-vdW-DF2 missed our pass mark (0.2 eV and 25%, with differences under 50% off and 85% right in sign). Trends between faces are barely tested. No measured case had a halogen, a precursor or a large ligand, or was on Mo or a compound.", "That check is of clean faces. Among spectators only two values were checked, water's binding among O on Ru and CO's barrier to burning among O on Rh (with 0.44 of a layer, against the measured 0.5), and the mean absolute error was 0.18 eV (20% of the mean size) in rev-vdW-DF2, 0.33 (37%) in r²SCAN+rVV10, 0.18 (21%) in optB88-vdW and 0.27 (30%) in RPBE. These are too few for a pass.", "A lower arrangement may exist. A fragment that is no step's reactant has seldom had such a start.", "Of 161 random states and tops on covered faces, a search twice as long from another seed found one lower by over 0.1 eV for 29 (18%), by 1.12 eV at most, and only a higher one for 25. It found one for 1 of the 2 that had none.", "In 14 random cases with no spin in the narrower cells, VASP's r²SCAN+rVV10 gave the saddles' heights over their two ends within 0.008 eV of this program's on average (1.0% of their mean size), and 0.04 eV at worst."], "search": "The learned potential PET-MAD relaxed 64 starts, and then 32 changes to the lowest. Some were set aside, as it broke up (5 starts). Another learned potential relaxed the lowest again. DFT relaxed 3 of the proposed structures.", "reaction": "HCl(g) → HCl*", "its_energy_eV": {"covered": {"rev-vdW-DF2": -0.51, "r²SCAN+rVV10": -0.66, "optB88-vdW": -0.54, "RPBE": 0.1, "range": "0.76 eV, 168% of their mean size (0.15 eV without RPBE)", "signs": "differ, but only by RPBE's"}, "clean": {"rev-vdW-DF2": -0.49, "r²SCAN+rVV10": -0.6, "optB88-vdW": -0.49, "RPBE": -0.12}}, "rise_from_the_clean_face_eV": {"rev-vdW-DF2": -0.03, "r²SCAN+rVV10": -0.06, "optB88-vdW": -0.05, "RPBE": 0.22, "range": "0.28 eV, of values near zero (0.03 eV without RPBE)", "signs": "differ, but only by RPBE's"}, "in_rev-vdW-DF2": {"bonded": "Cl to 1 Ni", "bonded_on_the_clean_face": "Cl to 1 Ni", "bonds_to_the_slab_Å": {"Cl1–Ni(s)": [2.31]}, "own_bonds_Å": {"Cl1–H2": 1.3}, "bader_charge_e": 0.07, "bader_charges_e": {"Cl1": -0.24, "H2": 0.31}, "work_function_eV": {"the_layer_alone": 5.45, "with_it": 5.09}, "wavenumbers_cm-1": "77 105 155 165 466 2729", "to_the_nearest_spectators_Å": ["Cl1–P(l) 3.68", "Cl1–P(l) 3.69", "Cl1–F(l) 5.88"], "structure_Å": "Cl1 0.00 0.00 2.24; H2 -0.80 -0.83 2.85; Ni(s) -0.32 -0.34 -0.02; P(l) 1.88 -3.15 1.99; P(l) -3.25 1.72 1.99; F(l) 4.00 4.22 3.14"}, "doubts": ["Some of these results are doubtful; see the notes after them."], "notes_on_the_results": {"doubts": ["In rev-vdW-DF2 1 of 5 starts of HCl* on the clean face didn't stay as they were. The lowest of those became Cl* + H*, 0.93 eV below the given state, which may be short-lived."]}, "run_times": ["a search for a fragment's layers with the learned potential PET-MAD (120 atoms): 4,139 s on 16 vCPUs (AMD EPYC).", "anneals by molecular dynamics, and relaxations with a learned potential, and not DFT (84 atoms): 119 s on one shared H100.", "relaxations with a learned potential, and not DFT, 2 runs (84 to 86 atoms): 1 to 2 s each on one shared H100.", "rev-vdW-DF2 relaxation of a slab in our DFT code, 7 runs (84 to 86 atoms): 86 to 201 s each on 16 vCPUs (AMD EPYC, Intel Xeon).", "rev-vdW-DF2 single point on a slab in our DFT code, with a search for lower electronic states, 3 runs (84 to 86 atoms): 38 to 391 s each on 16 vCPUs (AMD EPYC).", "a search for a fragment's poses with the learned potential PET-MAD (74 atoms): 149 s on 16 vCPUs (AMD EPYC).", "a search for a fragment's poses among spectators with the learned potential PET-MAD (86 atoms): 364 s on 16 vCPUs (Intel Xeon).", "r²SCAN+rVV10 single point on a slab in our DFT code, with a search for lower electronic states, 2 runs (84 to 86 atoms): 178 to 248 s each on 16 vCPUs (AMD EPYC, Intel Xeon).", "optB88-vdW single point on a slab in our DFT code, with a search for lower electronic states, 2 runs (84 to 86 atoms): 50 to 66 s each on 16 vCPUs (AMD EPYC, Intel Xeon).", "RPBE single point on a slab in our DFT code, with a search for lower electronic states, 2 runs (84 to 86 atoms): 46 to 55 s each on 16 vCPUs (AMD EPYC, Intel Xeon).", "rev-vdW-DF2 force constants of an adsorbate by finite differences in our DFT code (86 atoms): 176 s on 16 vCPUs (AMD EPYC)."]}